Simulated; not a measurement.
{"formula": "K5La4Si4O16F", "space_group": "I-4", "property": "lattice thermal conductivity", "of": {"temperature_K": 300}, "method": {"name": "the phonons' Boltzmann equation with three-phonon, four-phonon and isotope scattering, and wave-like tunnelling between branches, on forces from r²SCAN", "program": "The DFT code, phono3py 4.13 and FourPhonon 1.3, with our own scripts for the force constants", "known_error": "In our test of r²SCAN near 300 K on 44 crystals that are bonded in three dimensions, it lay typically 13% above single crystals' measured values and 50% above polycrystals', and one in ten was off by a factor of 2."}, "notes": ["The crystal is taken as perfectly ordered, and any mixing of its elements on one kind of site, as in a solid solution, would usually lower the conductivity, and greatly if their masses differ widely.", "The conductivity is a mean over directions, for the perfect lattice as it is at 0 K, whether or not that survives to this temperature.", "The force constants were fitted to the forces in 70 randomly displaced supercells, with Born charges found by perturbation theory with r²SCAN.", "The strongest bonds set the cubic forces' share, which says little of a loosely held atom.", "The carriers' medians are weighted by the heat that each mode carries, and that of the free path needn't be the product of the other two. These medians follow whichever modes still carry the heat, so more scattering can raise them.", "Branches are counted from the lowest at each wavevector.", "The phonons' mesh has 162 wavevectors, and a listed mode's share of the heat is that of all its equivalent wavevectors together. The modes nearest Γ also stand for the longer waves that the mesh misses, so their shares, and those of the lowest frequencies, depend on the mesh.", "Tunnelling between branches is in the conductivity, and is left out of the shares of the heat and of the medians.", "An element's sites are numbered in the order in which the structure lists them.", "Wavevectors q are in the reciprocal axes of the conventional cell.", "The remaining notes are on the crystal's structure and ground state.", "The gap in r²SCAN is typically 20 to 30% too narrow, by our tests."], "structure": {"cell": {"a": 12.515, "c": 5.537}, "sites": [["K", "2a", 0, 0, 0], ["K", "8g", 0.0928, 0.3971, 0.4996], ["La", "8g", 0.1179, 0.8147, 0.5141], ["Si", "8g", 0.1035, 0.2456, 0.0078], ["O", "8g", 0.0364, 0.2062, 0.245], ["O", "8g", 0.0494, 0.199, 0.7608], ["O", "8g", 0.1149, 0.3758, 0.9963], ["O", "8g", 0.1995, 0.7752, 0.9549], ["F", "2b", 0, 0, 0.5]], "relaxed_in": "r²SCAN", "starting_structure": "a calculated one from the Materials Project"}, "values": {"conductivity_W_per_m_K": 1.8, "conductivity_by_axis_W_per_m_K": {"a": 1.7, "b": 1.7, "c": 2.1}, "isotopically_pure_conductivity_W_per_m_K": 1.8, "conductivity_in_100_nm_grains_W_per_m_K": 1.5, "conductivity_by_axis_within_one_100_nm_grain_W_per_m_K": {"a": 1.4, "b": 1.4, "c": 1.8}, "frequency_below_which_heat_is_carried_in_100_nm_grains_cm-1": {"50%": 53, "90%": 193}, "percent_of_heat_by_the_lowest_three_branches_in_100_nm_grains": 73, "lattice_thermal_diffusivity_mm2_per_s": 0.85, "isochoric_heat_capacity_MJ_per_m3_K": 2.18, "heat_carriers": {"median_free_path_nm": 20, "median_speed_km_per_s": 2.8, "median_lifetime_ps": 6.0, "percent_of_heat_capacity_that_carries_half_the_heat": 0.49}, "frequency_below_which_heat_is_carried_cm-1": {"50%": 52, "90%": 158}, "percent_of_heat_by_frequency_cm-1": {"0 to 50": 46, "50 to 100": 39, "100 to 150": 5, "150 to 200": 3, "200 to 250": 2, "250 to 300": 3, "over 300": 3}, "percent_of_heat_by_branch": {"1": 29, "2": 27, "3": 22, "4": 3, "5": 1, "6": 1, "7 to 90": 17}, "modes_that_carry_the_most_heat": [{"branch": 3, "at": "q = (1/3, 0, 0)", "equivalent_wavevectors": 4, "frequency_cm-1": 53, "speed_km_per_s": 5.7, "lifetime_ps": 7.7, "percent_of_heat": 8.5}, {"branch": 1, "at": "q = (1/3, 0, 0)", "equivalent_wavevectors": 4, "frequency_cm-1": 24, "speed_km_per_s": 3.0, "lifetime_ps": 22, "percent_of_heat": 6.8}, {"branch": 3, "at": "q = (1/3, 0, 1/9)", "equivalent_wavevectors": 8, "frequency_cm-1": 62, "speed_km_per_s": 4.9, "lifetime_ps": 4.6, "percent_of_heat": 5.9}, {"branch": 1, "at": "q = (1/3, 0, 1/9)", "equivalent_wavevectors": 8, "frequency_cm-1": 30, "speed_km_per_s": 2.8, "lifetime_ps": 13, "percent_of_heat": 5.6}, {"branch": 2, "at": "q = (1/3, 0, 1/9)", "equivalent_wavevectors": 8, "frequency_cm-1": 37, "speed_km_per_s": 3.1, "lifetime_ps": 9.0, "percent_of_heat": 4.7}, {"branch": 2, "at": "q = (1/3, 0, 0)", "equivalent_wavevectors": 4, "frequency_cm-1": 26, "speed_km_per_s": 2.7, "lifetime_ps": 16, "percent_of_heat": 4.0}, {"branch": 1, "at": "q = (0, 0, 1/9)", "equivalent_wavevectors": 2, "frequency_cm-1": 20, "speed_km_per_s": 3.0, "lifetime_ps": 31, "percent_of_heat": 3.2}, {"branch": 2, "at": "q = (0, 0, 1/9)", "equivalent_wavevectors": 2, "frequency_cm-1": 20, "speed_km_per_s": 3.0, "lifetime_ps": 31, "percent_of_heat": 3.2}], "heat_capacity_weighted_anharmonic_linewidth_percent_of_frequency": 2.4, "cubic_forces_at_classical_thermal_displacements_percent_of_harmonic": 16, "four_phonon_percent_of_heat_carrying_phonons_scattering": 7, "tunnelling_percent_of_conductivity": 22}, "ground_state": {"method": "r²SCAN", "program": "dft", "energy_above_hull_meV_per_atom": 0, "magnetic_order": "none"}, "notes_on_the_results": {"notes": ["The conductivity would be 7% higher without four-phonon scattering, and unchanged in the relaxation-time approximation.", "Our own correction for the longest sound waves, which phono3py's mesh samples poorly, gives 16% of the conductivity.", "The grains' walls are taken to scatter every phonon. The conductivity in grains includes 0.41 W/(m K) of tunnelling, which was calculated again with the walls' scattering added to the modes' widths. The values by axis within one grain include tunnelling.", "Tunnelling isn't calculated again for the mean values without four-phonon scattering and with one isotope of each element, but is held at 0.41 W/(m K).", "By the fitted force constants, the lowest optical mode at Γ is 80 cm⁻¹, moving the atoms mostly along c, with 70% of its kinetic energy on La and 27% on O (17% on O4); and the lowest mode of the waves that double the cell, at q = (1/2, 1/2, 0), is 45 cm⁻¹, moving the atoms mostly along c, with 58% of its kinetic energy on La, 19% on O and 12% on K. A mode can be low because its atoms are heavy, so these shares needn't show which atom is held most loosely.", "A separate calculation of its harmonic spectrum, by frozen waves, found no imaginary mode at its own wavevectors."]}, "run_times": {"this_property": ["Drawing of randomly displaced supercells: 3 s on 4 vCPUs (Intel Xeon).", "r²SCAN single point, 8 runs (90 atoms): from 15 s to 26 s (both of those: 2 k-points) on 4 vCPUs, summing to 2.5 min.", "r²SCAN single point, 66 runs: from 7 s (150 atoms, 1 k-point) to 44 s (150 atoms, 4 k-points) on 16 vCPUs, summing to 20 min.", "r²SCAN DFPT permittivity and Born charges with their ground state (30 atoms, 24 k-points, further k-points of its own for the field's response): 20 s on 16 vCPUs (AMD EPYC).", "phono3py and FourPhonon, phonon Boltzmann transport with three-phonon scattering and randomly sampled four-phonon processes, after a fit of force constants to given forces (30 atoms, 162 three-phonon q-points): 8.8 min on 16 vCPUs (AMD EPYC).", "Together these used 7.8 vCPU-hours."]}}